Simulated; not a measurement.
{"formula": "Bi4O3(BO3)2", "space_group": "P2_1/c", "property": "lattice thermal conductivity", "of": {"temperature_K": 600}, "method": {"name": "the phonons' Boltzmann equation with three-phonon, four-phonon and isotope scattering, and wave-like tunnelling between branches, on forces from r²SCAN", "program": "The DFT code, phono3py 4.13 and FourPhonon 1.3, with our own scripts for the force constants", "known_error": "In our tests near 300 K, some in PBEsol, crystals that were too anharmonic for this method or had imaginary modes came out at 0.3 to 4 times the measured value."}, "notes": ["An element's sites are numbered in the order in which the structure lists them.", "Wavevectors q are in the reciprocal axes of the conventional cell.", "The vibrations are calculated without spin–orbit coupling, which can shift them with such heavy atoms.", "The remaining notes are on the crystal's structure and ground state.", "With spin–orbit coupling a gap in r²SCAN is usually too narrow, so it needn't be nearer the real one than the gap without."], "caution": "Some of these results are doubtful; see the notes after them.", "values": {"conductivity_W_per_m_K": null}, "structure": {"cell": {"a": 11.14, "b": 6.635, "c": 11.083, "beta": 90.89}, "sites": [["Bi", "4e", 0.0036, 0.0769, 0.1585], ["Bi", "4e", 0.1565, 0.5639, 0.0199], ["Bi", "4e", 0.3053, 0.0489, 0.9908], ["Bi", "4e", 0.492, 0.0167, 0.3467], ["B", "4e", 0.2518, 0.2346, 0.7661], ["B", "4e", 0.2754, 0.7423, 0.2453], ["O", "4e", -0.0003, 0.6036, 0.8946], ["O", "4e", 0.1165, 0.5996, 0.5041], ["O", "4e", 0.1595, 0.678, 0.2206], ["O", "4e", 0.1783, 0.2299, 0.8665], ["O", "4e", 0.2123, 0.1847, 0.1586], ["O", "4e", 0.3127, 0.7119, 0.8604], ["O", "4e", 0.3524, 0.7449, 0.6481], ["O", "4e", 0.3645, 0.1568, 0.7828], ["O", "4e", 0.421, 0.1547, 0.5135]], "relaxed_in": "r²SCAN", "starting_structure": "a measured one from the Crystallography Open Database"}, "ground_state": {"method": "r²SCAN", "program": "dft", "energy_above_hull_meV_per_atom": 0, "magnetic_order": "none"}, "notes_on_the_results": {"notes": ["The conductivity isn't settled, since at 600 K the calculated widths of its phonons are on average 15.3% of their frequencies, counting none as over 100%, and we trust this perturbation theory only up to 8%. Without four-phonon scattering, whose calculated rates are unsure once they are so high, the mean width would be 8.8%. The fitted force constants give no imaginary phonon.", "The solution itself came to 0.86 W/(m K), as a mean over directions. That and the figures below may be far off, and count as no values. In our tests, crystals that were too anharmonic mostly came out at 0.4 to 0.9 times their measured conductivities, but CuI at 4 times. The force constants were fitted to the forces in 70 randomly displaced supercells, with Born charges found by perturbation theory with r²SCAN.", "By direction, the solution came to 0.89 W/(m K) along a, 0.85 along b and 0.85 along c, and its principal values are 0.83, 0.85 and 0.91. The lowest lies 27° from the normal to a and b.", "The heat capacity is 2.72 MJ/(m³ K). In displacements as large as classical thermal motion's, the cubic forces are 19% of the harmonic ones. The strongest bonds set that figure, which says little of a loosely held atom. Over all the modes, most of which carry little heat, the phonons' widths are on average 15.3% of their frequencies, and would be 8.8% without four-phonon scattering. Four-phonon collisions make 36% of the scattering of those that carry the heat.", "Half of the heat is carried by phonons below 29 cm⁻¹, and nine tenths below 342, in a spectrum that reaches 1323 and whose widest gap runs from 923 to 1182. Half is carried by free paths of over 3.4 nm, in modes that hold 0.37% of the heat capacity. Half is carried by phonons that are faster than 1.8 km/s, and half by those that live longer than 1.8 ps. These medians follow whichever modes still carry the heat, so more scattering can raise them.", "By frequency, in steps of 50 cm⁻¹ from zero, the shares of the heat are 67, 9, 3, 3, 3, 3, 3, 3 and 3%, with 4% above 450. By branch, counted from the lowest at each wavevector, the first 6 carry 31, 23, 5, 2, 5 and 1%, and the other 174 together 33%.", "These are the 8 modes with the largest shares of the heat on this mesh of 63 wavevectors, each with its number of equivalent wavevectors, its frequency, speed and lifetime, and their joint share: branch 1 at q = (0, 0, 1/3), ×2, 19 cm⁻¹, 1.9 km/s, 8.8 ps, 6.5%; branch 1 at q = (1/3, 0, 0), ×2, 19 cm⁻¹, 1.8 km/s, 8.0 ps, 5.5%; branch 1 at q = (0, 1/7, 0), ×2, 16 cm⁻¹, 2.2 km/s, 9.1 ps, 5.3%; branch 2 at q = (1/3, 1/7, 0), ×4, 26 cm⁻¹, 1.9 km/s, 4.2 ps, 5.0%; branch 2 at q = (0, 1/7, 1/3), ×4, 25 cm⁻¹, 1.8 km/s, 4.3 ps, 4.8%; branch 1 at q = (0, 1/7, 1/3), ×4, 23 cm⁻¹, 1.8 km/s, 3.3 ps, 3.5%; branch 3 at q = (0, 1/7, 0), ×2, 24 cm⁻¹, 3.2 km/s, 2.8 ps, 3.4%; branch 1 at q = (1/3, 1/7, 0), ×4, 20 cm⁻¹, 1.6 km/s, 3.8 ps, 3.3%. The modes nearest Γ also stand for the longer waves that the mesh misses, so their shares, and those of the lowest frequencies, depend on the mesh. The four-phonon rates are sampled at random, so the lifetime and share of a mode that is scattered mostly that way can be far off.", "It would be 13% higher without four-phonon scattering, 1% higher with one isotope of each element, and the same by relaxation times. Tunnelling between modes gives 81% of it, or 0.70 W/(m K), which is left out of the shares of the heat above. Our own correction for the longest sound waves, which phono3py's mesh samples poorly, gives 4% of the conductivity. In grains of 100 nm, whose walls scatter every phonon, it is 0.85 W/(m K), or 99% as much. That includes 0.70 W/(m K) of tunnelling, which was calculated again with the walls' scattering added to the modes' widths. Of the heat in those grains, tunnelling aside, half is carried below 31 cm⁻¹ and nine tenths below 350, and the lowest three branches carry 57%. With tunnelling, the conductivity within such a grain is 0.88 W/(m K) along a, 0.84 along b and 0.84 along c. Tunnelling isn't calculated again for the mean values without four-phonon scattering and with one isotope of each element, but is held at 0.70 W/(m K).", "By the fitted force constants, the lowest optical mode at Γ is 40 cm⁻¹, with 92% of its kinetic energy on Bi (36% on Bi2 and 31% on Bi1); and the lowest mode of the waves that double the cell, at q = (1/2, 0, 0), is 25 cm⁻¹, moving the atoms mostly along c, with 87% of its kinetic energy on Bi (37% on Bi1 and 31% on Bi2) and 12% on O. Under 40 cm⁻¹ the fit can be off by tens of cm⁻¹, and can hide a weak instability. A mode can be low because its atoms are heavy, so these shares needn't show which atom is held most loosely.", "At 600 K its phonons are strongly damped. Heat then also shifts their frequencies, which is left out, and can change the value by a third or more.", "A separate calculation of its harmonic spectrum, by frozen waves, found no imaginary mode at its own wavevectors.", "The remaining notes are on the crystal's structure and ground state.", "The ground state's band edges weren't searched for again with spin–orbit coupling, so its gap with that may be too wide.", "Without spin–orbit coupling, a wide gap in r²SCAN of an oxide of Bi is typically within about 10% of the measured edge of absorption."]}, "run_times": {"this_property": ["Drawing of randomly displaced supercells: 10 s on 4 vCPUs (Intel Xeon).", "r²SCAN single point, 74 runs: from 13 s (180 atoms, 1 k-point) to 2.3 min (300 atoms, 4 k-points) on 16 vCPUs, summing to 55 min.", "r²SCAN DFPT permittivity and Born charges with their ground state (60 atoms, 12 k-points, further k-points of its own for the field's response): 6 s on one H100 GPU.", "phono3py and FourPhonon, phonon Boltzmann transport with three-phonon scattering and randomly sampled four-phonon processes, after a fit of force constants to given forces (60 atoms, 63 three-phonon q-points): 28 min on 32 vCPUs (Intel Xeon).", "Together these used 29 vCPU-hours and 6 s of an H100."]}}